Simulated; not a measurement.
{"formula": "Na5Er4Si4O16F", "space_group": "I-4", "property": "Raman spectrum", "method": {"name": "harmonic modes at Γ, from force constants, Born charges and Raman tensors by perturbation theory in r²SCAN, with Placzek's formula for a powder's areas at 532 nm and 300 K, off resonance", "program": "Our DFT code, with our own scripts for the modes, their symmetries and their areas", "known_error": "In our tests on 40 insulators, half of 110 measured Raman lines were met within 1.4%, and nine in ten within 7%; the line of largest area was the one that is measured strongest in 8 of 10 crystals (whose spectra we took from memory), and no efficiency was set against a measured one."}, "notes": ["Strongest means of largest area. Widths aren't calculated, and a narrow line may stand taller.", "Our tests of these vibrations against measurement had no crystal with a partly filled 4f shell in the core.", "Stability away from Γ wasn't calculated.", "The remaining notes are on the crystal's structure and ground state.", "Er is calculated as trivalent, with its 4f electrons held in the core, so their moment and levels are left out. Its PAW file is pslibrary's, regenerated with an added f projector that was set by agreement with VASP.", "The gap in r²SCAN is usually too narrow, but the 4f levels that are left out, above all Pr's and Tb's, can really lie inside a wide gap, and make the real one narrower still."], "structure": {"cell": {"a": 11.447, "c": 5.369}, "sites": [["Na", "2a", 0, 0, 0], ["Na", "8g", 0.0893, 0.3948, 0.4906], ["Er", "8g", 0.1151, 0.8185, 0.4755], ["Si", "8g", 0.1043, 0.2469, 0.9885], ["O", "8g", 0.0331, 0.2057, 0.7409], ["O", "8g", 0.0489, 0.1852, 0.2339], ["O", "8g", 0.1107, 0.3882, 0.0163], ["O", "8g", 0.2038, 0.7623, 0.071], ["F", "2b", 0, 0, 0.5]], "relaxed_in": "r²SCAN", "starting_structure": "a calculated one from the Materials Project"}, "values": {"lines_allowed_by_symmetry": 65, "strongest_line_cm-1": 865, "strongest_line_percent_of_area": 29, "strongest_line_efficiency_1e-9_per_cm_per_sr": 29, "total_efficiency_1e-9_per_cm_per_sr": 100, "lines": [{"frequency_cm-1": 89, "symmetry": "B", "area_percent_of_strongest": 1, "kinetic_energy_and_motion": "Na 60%, Er 28%"}, {"frequency_cm-1": 89, "symmetry": "E", "area_percent_of_strongest": 14, "kinetic_energy_and_motion": "Er 75%, O 20%"}, {"frequency_cm-1": 307, "symmetry": "A", "area_percent_of_strongest": 14, "kinetic_energy_and_motion": "O 80%; turns SiO₄ groups"}, {"frequency_cm-1": 311, "symmetry": "E", "area_percent_of_strongest": 29, "kinetic_energy_and_motion": "O 88%; turns SiO₄ groups"}, {"frequency_cm-1": 394, "symmetry": "E", "area_percent_of_strongest": 26, "kinetic_energy_and_motion": "O 94%; bends SiO₄ groups"}, {"frequency_cm-1": 418, "symmetry": "B", "area_percent_of_strongest": 15, "kinetic_energy_and_motion": "O 93%; bends SiO₄ groups"}, {"frequency_cm-1": 551, "symmetry": "A", "area_percent_of_strongest": 11, "kinetic_energy_and_motion": "O 75%, Si 24%; bends SiO₄ groups"}, {"frequency_cm-1": 865, "symmetry": "A", "area_percent_of_strongest": 100, "kinetic_energy_and_motion": "O 89%; stretches Si–O"}, {"frequency_cm-1": 913, "symmetry": "A", "area_percent_of_strongest": 12, "kinetic_energy_and_motion": "O 67%, Si 33%; stretches Si–O antisymmetrically"}, {"frequency_cm-1": 984, "symmetry": "A", "area_percent_of_strongest": 6, "kinetic_energy_and_motion": "O 58%, Si 42%; stretches Si–O antisymmetrically"}], "other_lines_cm-1": [102, 104, 110, 113, 118, 129, 130, 152, 156, 157, 160, 160, 173, 179, 183, 183, 185, 196, 202, 216, 221, 223, 234, 235], "optical_modes_by_where_symmetry_allows_them": {"Raman": "21A", "Raman and infrared": "22B + 22E"}, "mean_electronic_permittivity": 2.95}, "ground_state": {"method": "r²SCAN", "program": "our DFT code", "energy_above_hull_meV_per_atom": 3, "magnetic_order_without_4f_moments": "none"}, "notes_on_the_results": {"notes": ["Of the 65 lines, 10 are described in full, and 31 of the highest aren't listed at all. What is described has about 66% of the area, and takes in the 8 strongest.", "Polar modes are given at their transverse frequencies, with only the Raman area that is scattered near those. Their longitudinal and oblique waves scatter at other frequencies, up to 1041 cm⁻¹, and are left out of the lines, the total and the shares."]}, "run_times": {"this_property": ["Our DFT code, r²SCAN DFPT Γ-point phonons, permittivity and Born charges with their ground state (30 atoms, 24 k-points): 9.5 min on 16 vCPUs (AMD EPYC).", "Our DFT code, r²SCAN DFPT Raman tensors and χ⁽²⁾ with their ground state (30 atoms, 3×3×3 k-mesh, 4×4×4 k-mesh for the field's response in a reduced basis): 13 min on 16 vCPUs (Intel Xeon).", "Together these used 6.0 vCPU-hours."]}}